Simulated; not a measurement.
{"formula": "CdSO4", "space_group": "Cmcm", "property": "electronic permittivity and Born charges", "method": {"name": "HSE06 perturbation theory, with the ions held, on the structure from r²SCAN", "program": "dft", "known_error": "In our tests of HSE06 on 19 crystals without moments, the electronic permittivity was typically 2% from the measured one, and at worst 35% too low."}, "notes": ["The indices and the reflectance, at normal incidence, hold well below the gap and above the vibrations, and the polarisability is by Clausius and Mossotti's relation. A single permittivity is a mean over directions, and the single index and the reflectance follow from the mean electronic permittivity. The principal indices are listed lowest first, and the birefringence is their spread.", "Tensors have x along a and y in the plane of a and b, and a Born tensor is that of the atom at its site's listed position, with a row for each direction of the field. An element's sites are numbered in the structure's order.", "The structure's stability wasn't tested in HSE06.", "The remaining notes are on the crystal's structure and ground state.", "The gap in r²SCAN is typically 20 to 30% too narrow, by our tests."], "values": {"electronic_permittivity": 2.7, "refractive_index": 1.64, "principal_refractive_indices": [1.639, 1.641, 1.651], "birefringence": 0.012, "reflectance_below_the_gap": 0.059, "electronic_polarisability_Å3_per_formula_unit": 6.82, "electronic_permittivity_tensor": [[2.73, 0, 0], [0, 2.69, 0], [0, 0, 2.69]], "born_charges_e": [{"site": "Cd", "mean": 2.59, "tensor": [[2.54, 0, 0], [0, 2.59, -0.28], [0, 0.33, 2.64]]}, {"site": "S", "mean": 3.82, "tensor": [[4.24, 0, 0], [0, 3.75, 0], [0, 0, 3.46]]}, {"site": "O1", "mean": -1.5, "tensor": [[-0.97, 0, 0], [0, -1.78, -0.77], [0, -0.71, -1.73]]}, {"site": "O2", "mean": -1.71, "tensor": [[-2.42, -0.85, 0], [-0.86, -1.39, 0], [0, 0, -1.32]]}]}, "structure": {"cell": {"a": 5.346, "b": 8.223, "c": 7.178}, "sites": [["Cd", "4a", 0, 0, 0], ["S", "4c", 0, 0.36, 0.25], ["O", "8f", 0, 0.2644, 0.0783], ["O", "8g", 0.2274, 0.4673, 0.25]], "relaxed_in": "r²SCAN", "starting_structure": "a calculated one from the Materials Project"}, "ground_state": {"method": "r²SCAN", "program": "dft", "energy_above_hull_meV_per_atom": 0, "magnetic_order": "none"}, "run_times": {"this_property": ["HSE06 single point (12 atoms, 18 k-points): 6 s on 16 vCPUs (AMD EPYC).", "HSE06 DFPT permittivity and Born charges with their ground state (12 atoms, 18 k-points, further k-points of its own for the field's response): 26 s on 16 vCPUs (Intel Xeon).", "Together these used 8.5 vCPU-minutes."]}}